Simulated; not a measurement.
{"formula": "GeI2", "space_group": "P-3m1", "property": "an insulator's quasiparticle gap, as photoemission measures it", "method": {"name": "a repeat of G₀W₀, starting from the crystal as relaxed in r²SCAN+rVV10", "program": "VASP 6.6.1", "settings": {"start": "r²SCAN"}, "as_run": ["G₀W₀ was repeated only on a coarser k-mesh and with the smaller bases, with no estimate of the repeat's own error. The corrections for finer meshes and for the largest basis are our DFT code's in both results, and are unchecked."], "by_quantity": ["band gap, least direct gap: G₀W₀ from r²SCAN"], "the_first_calculation_in_general": "One step of many-body perturbation theory corrects a starting functional's band edges for screened exchange and correlation. Excitons, phonons and spin–orbit coupling, which usually lower absorption edges, are left out. Started from r²SCAN it averaged 0.1 eV above 24 simple solids' measured gaps, and started from HSE06 0.3, scattering by 0.2. From r²SCAN, shallow filled d levels left gaps too narrow, by 1.4 eV in CuCl and 0.5 in ZnO, probably partly because our basis is incomplete. Our DFT code calculates the quasiparticle levels. Our own scripts extrapolate them in plane waves and k-points, interpolate the corrections onto the crystal's denser bands, and for heavy atoms may estimate spin–orbit coupling from its effect in r²SCAN."}, "caution": "Some of these results are doubtful; see the notes after them.", "values": {"band_gap_by_G₀W₀_from_r²SCAN_in_eV": 2.87, "least_direct_gap_by_G₀W₀_from_r²SCAN_in_eV": 2.91, "excess_of_the_least_direct_gap_over_the_band_gap_by_G₀W₀_from_r²SCAN_in_eV": 0.04}, "structure": {"cell": {"a": 4.223, "c": 6.895}, "sites": [["Ge", "1a", 0, 0, 0], ["I", "2d", "1/3", "2/3", 0.2534]], "relaxed_in": "r²SCAN+rVV10", "starting_structure": "a calculated one from the Materials Cloud three-dimensional crystals database, as copied in the data set Massive Atomic Diversity"}, "notes_on_the_results": {"notes": ["VASP repeated G₀W₀ from r²SCAN on the ground state's structure, with its own PAW files, on 24 k-points. A band edge lies off that mesh, so the two codes are taken to differ there as they do on it. VASP also repeated the runs that extrapolate the basis, up to a cutoff of 165 eV in the screening, on a coarse mesh. The corrections for finer meshes and higher cutoffs are our DFT code's.", "Band gap by G₀W₀: 2.87 eV with VASP's runs in place of those of our DFT code, against 2.86 from our DFT code alone. The least direct gap is 2.91 eV, against 2.90.", "G₀W₀ was repeated only on a coarser k-mesh and with the smaller bases, with no estimate of the repeat's own error. The corrections for finer meshes and for the largest basis are our DFT code's in both results, and are unchecked."]}, "run_times": {"this_calculation": ["VASP, G₀W₀@r²SCAN quasiparticle energies with their ground state, 4 runs (3 atoms): from 58 s (2×2×2 k-mesh, 288 bands, 105 eV screening cutoff) to 2.5 min (24 k-points, 272 bands, 100 eV screening cutoff) on 16 vCPUs (Intel Xeon), summing to 6.3 min."]}}